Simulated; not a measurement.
{"formula": "LaCo3Sn2", "space_group": "P6_3/mmc", "property": "plasma frequency and Fermi velocity", "method": {"name": "r²SCAN", "program": "The DFT code and BoltzTraP2 26.3.1", "known_error": "In our tests on 28 metals, its plasma frequencies missed the measured ones by 13% in the median and were mostly too high, most of all in the magnets Fe and FeSn, at 1.7 and 2.6 times the measured."}, "notes": ["BoltzTraP2 interpolated the bands from 288 irreducible k-points. The sums over the Fermi surface are at 300 K, without spin–orbit coupling. The plasma frequency is Drude's, unscreened. All electrons are taken to have one mean free path λ, which isn't calculated. Correlations that make electrons heavier are left out.", "These are the figures of the magnetic order that is given, and can change much with that order.", "The remaining notes are on the crystal's structure and ground state.", "r²SCAN puts the magnetic metals Cr, Fe and Co too low in energy beside many of their compounds, so one that has been made can seem unstable, most of all where that element is among its competing phases.", "r²SCAN can give a metal moments that are too large, or that the real one lacks, and can choose the wrong order."], "caution": "The crystal's structure or ground state is in some doubt; see the notes after the results.", "structure": {"cell": {"a": 4.19, "c": 15.451}, "sites": [["La", "2b", 0, 0, 0.25], ["Co", "2a", 0, 0, 0], ["Co", "4f", "1/3", "2/3", 0.0525], ["Sn", "4f", "1/3", "2/3", 0.6112]], "relaxed_in": "r²SCAN", "starting_structure": "a guess, made by putting other elements into a known structure and scaling its cell"}, "values": {"plasma_frequency_eV": 2.63, "rms_fermi_velocity_1e5_m_per_s": 2.57, "resistivity_times_mean_free_path_1e-16_ohm_m2": 21.9, "lowest_plasma_frequency_eV": 1.83, "highest_plasma_frequency_eV": 2.95, "resistivity_times_mean_free_path_along_best_axis_1e-16_ohm_m2": 18.1, "resistivity_times_mean_free_path_along_worst_axis_1e-16_ohm_m2": 37.8}, "ground_state": {"method": "r²SCAN", "program": "dft", "energy_above_hull_meV_per_atom": 184, "magnetic_order": "antiferromagnetic", "kind_of_order_is_decided_in_this_method": false}, "notes_on_the_results": {"notes": ["The plasma frequency is 2.95 eV in the ab plane and 1.83 along c, with a root mean square of 2.63. On their own k-mesh, these sums have 0.78 states per eV and atom at the Fermi level.", "The resistivity times λ is 18.1 × 10⁻¹⁶ Ω m² in the ab plane and 37.8 along c, with a harmonic mean of 21.9.", "The remaining notes are on the crystal's structure and ground state.", "The magnetic order is undecided, since the lowest states are too close to rank with confidence."]}, "run_times": {"this_property": ["r²SCAN single point with band energies, 5 runs (12 atoms, 576 k-points, spin-polarised): from 37 s (bands at 42 k-points) to 94 s (bands at 132 k-points) on 16 vCPUs (Intel Xeon), summing to 5.1 min.", "BoltzTraP2, band interpolation and Boltzmann transport, 3 runs (12 atoms, 22 bands): from 4 s (42 irreducible k-points) to 5 s (288 irreducible k-points) on 4 vCPUs (AMD EPYC), summing to 13 s.", "Together these used 82 vCPU-minutes."]}}